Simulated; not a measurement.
{"reaction": "AuMe(SMe2) → AuMe + Me2S", "what": "Loss of SMe2 from (dimethyl sulfide)(methyl)gold as a neutral molecule, in the gas", "ligands": {"Me": "methyl", "SMe2": "dimethyl sulfide"}, "about": "Each species is calculated as one uncharged molecule in vacuum, in its lowest form found, whatever its form in a real solid, liquid or vapour. Molecules are chosen to fill series, and some have never been made.", "series": ["Loss of L from AuMeL as a neutral molecule, in the gas"], "method": {"program": "The DFT code, in Gaussian basis sets, with all electrons and scalar relativity (X2C).", "structures": "Shapes, conformers and spins were searched with the learned potential OrbMol-v2. The lowest few of each spin were then relaxed in PBE0-D3(BJ), which also gave the harmonic vibrations. That used x2c-TZVPPall on C and H, and the energies' basis on other atoms.", "energies": "Single points on those structures, each with a search for lower electronic states, in x2c-TZVPPall (quadruple zeta from K on) with added diffuse functions, and with no counterpoise correction. Open shells are unrestricted, and so is a singlet where that lowers it. Each species has the spin that is lowest in ωB97M-V, which is the main method. ωB97M(2) is a double hybrid. Its second-order term can fail badly for a partly filled d shell, above all in the first row.", "CCSD(T)": "On restricted Hartree–Fock orbitals, in x2c-TZVPPall, plus MP2's change on going to x2c-QZVPPall with added diffuse functions. Hf to Hg instead have cc-pwCVTZ-PP and cc-pwCVQZ-PP, with core potentials. The valence is correlated, with any shells just under it, and the rest is frozen. It isn't extrapolated to a complete basis.", "thermal_terms": "An ideal gas at 1 bar, of rigid rotors with PBE0-D3(BJ)'s unscaled harmonic vibrations. The entropy of modes under about 100 cm⁻¹ is damped by Grimme's formula. Only one conformer counts, so entropies and free energies of floppy molecules are rough. All the methods share these terms, and the spin–orbit shift.", "charges_and_bond_orders": "Intrinsic charges and spin populations come from the DFT code's own form of intrinsic atomic orbitals, and bond orders are Wiberg–Mayer indices in similar orbitals.", "spin_orbit_coupling": "Its shift is that of self-consistent two-component PBE0, in a triple-zeta basis with spin–orbit core potentials on heavy atoms. A light degenerate radical has its first-order lowering instead, and a free F, Cl or Br atom has its hydride's shift plus that lowering (an atom's from the DFT code's built-in PBE atom)."}, "check_against_measurements": "On 25 measured binding enthalpies of neutral ligands (mostly CO on transition metals, and amines and ethers on group 13), ωB97M-V is off by a mean of 13 kJ/mol (12%), and misses the marks that were set beforehand. Its changes between like molecules are 52% off, and 23 of the 27 clear ones have the right sign. The other methods' mean errors are PBE0-D3(BJ) 14% (a miss), r²SCAN-D4 17% (a miss), ωB97M(2) 27% (a miss), CCSD(T) 9.9% on 18. CCSD(T)'s leaves out 2 cases with a free Cu atom or opposed spins, withheld by a rule made after this check showed that such values can be far off.", "check_of_the_search": "Of 139 random reactions that were searched again, with 2.5 times the effort and other random starts, 0 of 263 species and 2 of 32 saddles came out over 4 kJ/mol lower. The largest fall in a barrier was 41 kJ/mol (13%). The reaction enthalpies moved by a mean of 0.1 kJ/mol (0.04%). That leaves out 1 whose repeat hadn't ended.", "products_less_reactants": {"enthalpy_at_298_K_kJ_per_mol": {"ωB97M-V": 132.0, "PBE0-D3(BJ)": 135.5, "r²SCAN-D4": 138.0, "ωB97M(2)": 139.5, "CCSD(T)": 127.9}, "agreement": "The 5 values agree on its sign. They span 12 kJ/mol, or 9% of ωB97M-V's.", "its_parts_kJ_per_mol": {"ωB97M-V electronic energy": 134.1, "spin–orbit shift": 3.3, "PBE0-D3(BJ) zero-point energy": -4.8, "heating to 298 K": -0.6}, "PBE0-D3(BJ)_entropy_at_298_K_J_per_mol_K": 139, "ωB97M-V_Gibbs_energy_at_1_bar_kJ_per_mol": {"298 K": 90, "500 K": 61, "700 K": 32}, "D3(BJ)_dispersion's_part_of_PBE0's_value_kJ_per_mol": 10.8}, "the_broken_bond_in_PBE0-D3(BJ)": {"ligand": "SMe2", "distances_Å": {"Au–S": 2.339}, "bond_order": 0.34, "relaxed_force_constant_N_per_m": 125, "ligand's_intrinsic_charge_e": 0.21, "ligand's_Bader_charge_e": 0.22, "electronic_energy_to_part_the_unrelaxed_fragments_kJ_per_mol": 142, "their_relaxation_afterwards_kJ_per_mol": {"the rest": -3, "the ligand": -1}}, "ceilings_on_the_rate": {"method": "A rough ceiling, as no path was searched: the equilibrium constant, times the rate at which the two products would rejoin if every collision of hard spheres 5 Å across did so, and at most kT/h. A barrier to rejoining, a change of spin or the need to line up makes the real rate lower, perhaps by powers of ten. It's the forward rate alone, in the high-pressure limit, so a small molecule at a reactor's pressure can be far slower, and a surface far faster. The rates aren't checked against measurements, and an error of 10 kJ/mol changes one 8-fold at 300 °C. The methods share their entropies, whose error can be tenfold too, and isn't in the spread.", "200 °C": {"log10_of_the_rate_per_s": {"ωB97M-V": 2.6, "PBE0-D3(BJ)": 2.2, "r²SCAN-D4": 1.9, "ωB97M(2)": 1.8, "CCSD(T)": 3.1}, "spread_across_methods_in_powers_of_ten": 1.3, "in_ωB97M-V": {"set_by": "the products' parting", "ΔH_kJ_per_mol": 129, "log10_of_the_prefactor_of_exp(−ΔH/RT)_per_s": 16.9}}, "300 °C": {"log10_of_the_rate_per_s": {"ωB97M-V": 5.1, "PBE0-D3(BJ)": 4.8, "r²SCAN-D4": 4.6, "ωB97M(2)": 4.4, "CCSD(T)": 5.5}, "spread_across_methods_in_powers_of_ten": 1.1, "in_ωB97M-V": {"set_by": "the products' parting", "ΔH_kJ_per_mol": 128, "log10_of_the_prefactor_of_exp(−ΔH/RT)_per_s": 16.8}}, "400 °C": {"log10_of_the_rate_per_s": {"ωB97M-V": 6.9, "PBE0-D3(BJ)": 6.6, "r²SCAN-D4": 6.4, "ωB97M(2)": 6.3, "CCSD(T)": 7.2}, "spread_across_methods_in_powers_of_ten": 0.9, "in_ωB97M-V": {"set_by": "the products' parting", "ΔH_kJ_per_mol": 126, "log10_of_the_prefactor_of_exp(−ΔH/RT)_per_s": 16.7}}}, "species": [{"species": "AuMe(SMe2)", "name": "(dimethyl sulfide)(methyl)gold", "formula": "C3H9AuS", "spin": "singlet", "starts_relaxed": {"by the learned potential": 40, "by DFT, until clearly higher": 1}, "in_PBE0-D3(BJ)": {"bonds_to_the_centre": [{"ligand": "Me", "count": 1, "distances_Å": {"Au–C": 2.032}, "bond_order": 0.75, "relaxed_force_constant_N_per_m": 255, "ligand's_intrinsic_charge_e": -0.4}, {"ligand": "SMe2", "count": 1, "distances_Å": {"Au–S": 2.339}, "bond_order": 0.34, "relaxed_force_constant_N_per_m": 125, "ligand's_intrinsic_charge_e": 0.21}], "angles_degrees": {"C–Au–S": [179]}, "centre's_charge_e": {"intrinsic": 0.19, "Bader": 0.01}, "dipole_moment_D": 5.15, "highest_filled_level_eV": -6.42, "orbital_gap_eV": 5.92, "zero_point_energy_kJ_per_mol": 297.2, "entropy_at_298_K_J_per_mol_K": 402, "strongest_harmonic_infrared_bands_[cm⁻¹,km/mol]": [[996, 20], [1463, 28], [3032, 48], [3063, 26], [3114, 28]], "atoms_Å": "Au 0.000 0.000 0.000; C 0.677 0.325 -1.888; H 1.423 -0.427 -2.157; H -0.140 0.274 -2.611; H 1.143 1.311 -1.964; C -2.082 0.800 2.458; S -0.751 -0.378 2.183; C -1.702 -1.903 2.124; H -2.815 0.745 1.656; H -1.632 1.792 2.467; H -2.549 0.602 3.422; H -2.451 -1.859 1.334; H -1.001 -2.708 1.911; H -2.173 -2.075 3.092"}}, {"species": "AuMe", "name": "methylgold", "formula": "CH3Au", "spin": "singlet", "spins_tried": ["singlet", "triplet"], "starts_relaxed": {"by the learned potential": 22, "by DFT, until clearly higher": 10}, "in_PBE0-D3(BJ)": {"bonds_to_the_centre": [{"ligand": "Me", "count": 1, "distances_Å": {"Au–C": 2.001}, "bond_order": 1.03, "relaxed_force_constant_N_per_m": 252, "ligand's_intrinsic_charge_e": -0.14}], "centre's_charge_e": {"intrinsic": 0.14, "Bader": -0.01}, "dipole_moment_D": 0.39, "highest_filled_level_eV": -7.04, "orbital_gap_eV": 4.98, "zero_point_energy_kJ_per_mol": 93.6, "entropy_at_298_K_J_per_mol_K": 258, "strongest_harmonic_infrared_bands_[cm⁻¹,km/mol]": [[801, 59], [1202, 40], [1441, 2], [3059, 10], [3169, 2]], "atoms_Å": "Au 0.000 0.000 0.000; C -0.574 1.166 -1.521; H -1.550 1.582 -1.271; H -0.629 0.545 -2.413; H 0.170 1.953 -1.635"}}, {"species": "Me2S", "name": "dimethyl sulfide", "formula": "C2H6S", "smiles": "CSC", "spin": "singlet"}], "run_times": ["search over shapes, conformers and spins, with the learned potential OrbMol-v2, 3 runs (5 to 14 atoms): 14 to 42 s each on 4 vCPUs (AMD EPYC).", "PBE0-D3(BJ) relaxations and vibrations, in the DFT code (14 atoms): 154 s on 8 vCPUs (AMD EPYC).", "single points in four functionals, with PBE0's charges and bond orders, in the DFT code (14 atoms): 105 s on 8 vCPUs (AMD EPYC).", "PBE0-D3(BJ) relaxations and vibrations, in the DFT code, 2 runs (5 to 9 atoms): 12 to 449 s each on 4 vCPUs (AMD EPYC).", "single points in four functionals, with PBE0's charges and bond orders, in the DFT code, 2 runs (5 to 9 atoms): 29 to 108 s each on 4 vCPUs (AMD EPYC).", "PBE0 single points without and with spin–orbit coupling, in the DFT code, 3 runs (5 to 14 atoms): 4 to 16 s each on 4 vCPUs (AMD EPYC).", "CCSD(T) in a triple-zeta basis, and MP2 in a quadruple-zeta one, in the DFT code (14 atoms): 187 s on 16 vCPUs (AMD EPYC).", "CCSD(T) in a triple-zeta basis, and MP2 in a quadruple-zeta one, in the DFT code, 2 runs (5 to 9 atoms): 10 to 19 s each on 8 vCPUs (AMD EPYC).", "PBE0-D3(BJ) single points of the two unrelaxed fragments, in the DFT code (5 atoms): 16 s on 4 vCPUs (AMD EPYC)."]}